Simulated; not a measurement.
{"formula": "Y6Pt2Zn", "space_group": "Immm", "property": "electric field gradients and quadrupole couplings", "method": {"name": "r²SCAN", "program": "dft", "known_error": "These runs use's own PAW data, which differ from the ground state's."}, "notes": ["The gradients are for atoms at rest. Vzz is the tensor's principal value of largest size. A coupling is the size of eQVzz/h, for the isotope's tabulated quadrupole moment Q (Stone, IAEA, INDC(NDS)-0833, 2021). A site's number counts its element's sites in the structure's order.", "Spin–orbit coupling is left out, which can move the gradients at and beside Pt. In our tests it moved some heavy elements' by next to nothing, and Bi's in Bi₂Se₃ by over half."], "structure": {"cell": {"a": 9.407, "b": 9.686, "c": 10.284}, "sites": [["Y", "8l", 0, 0.3073, 0.2382], ["Y", "8m", 0.1986, 0, 0.1678], ["Y", "8n", 0.2837, 0.3222, 0], ["Pt", "4g", 0, 0.1641, 0], ["Pt", "4i", 0, 0, 0.3654], ["Zn", "2b", 0, 0.5, 0.5], ["Zn", "2d", 0.5, 0, 0.5]], "relaxed_in": "r²SCAN", "starting_structure": "a guess, made by putting other elements into a known structure and scaling its cell"}, "values": {"sites": {"Y1": {"Vzz_1e21_V_per_m2": 5.44, "asymmetry": 0.73}, "Y2": {"Vzz_1e21_V_per_m2": -2.13, "asymmetry": 0.64}, "Y3": {"Vzz_1e21_V_per_m2": -8.25, "asymmetry": 0.22}, "Pt1": {"Vzz_1e21_V_per_m2": 35.9, "asymmetry": 0.71, "Vzz_axis": "along c"}, "Pt2": {"Vzz_1e21_V_per_m2": -28.0, "asymmetry": 0.72, "Vzz_axis": "along b"}, "Zn1": {"Vzz_1e21_V_per_m2": 1.56, "asymmetry": 0.5, "isotope": "67Zn", "quadrupole_coupling_size_MHz": 4.61, "highest_NQR_line_MHz": 1.32}, "Zn2": {"Vzz_1e21_V_per_m2": 3.1, "asymmetry": 0.53, "isotope": "67Zn", "quadrupole_coupling_size_MHz": 9.15, "highest_NQR_line_MHz": 2.62}}}, "ground_state": {"method": "r²SCAN", "program": "dft", "energy_above_hull_meV_per_atom": 40, "magnetic_order": "none"}, "notes_on_the_results": {"notes": ["By Löwdin's projections in the DFT code, Pt1's d orbitals hold 9.01 electrons, and dxy + dx²−y² − (dxz + dyz)/2 − dz² is 0.00, with z along the axis of Vzz; Pt2's d orbitals hold 9.02 electrons, and dxy + dx²−y² − (dxz + dyz)/2 − dz² is −0.02, with z along the axis of Vzz. These counts move charge from anions to cations, so they compare only between sites with like neighbours, and to about 0.03 electron. A positive imbalance makes Vzz more positive, but uneven p orbitals, which aren't counted, often outweigh it.", "The gradient at Pt1 and Pt2 is what is left of large parts that cancel.", "At Y1, Y2, Y3, Zn1 and Zn2, a coarser mesh of k-points may change the gradient by up to a quarter, or by 0.04 × 10²¹ V/m² where it is small.", "We haven't compared a gradient at Pt1 and Pt2 with measurement, so the known error doesn't cover it."]}, "run_times": {"this_property": ["r²SCAN single point with electric field gradients (18 atoms, 500 k-points): 5.7 min on 4 vCPUs (Intel Xeon).", "r²SCAN single point with electric field gradients on a coarser k-mesh as a check (18 atoms, 192 k-points): 58 s on 4 vCPUs (Intel Xeon).", "r²SCAN single point (18 atoms, 192 k-points): 35 s on 16 vCPUs (Intel Xeon).", "Together these used 36 vCPU-minutes."]}}